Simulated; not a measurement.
{"film": "amorphous In–Zn oxide (In:Zn = 1:2)", "defect": "one Cl in place of an O", "series": "Cl atoms in place of O in amorphous In–Zn oxide (In:Zn = 1:2), from site to site", "method": "Plane-wave PAW DFT in our DFT code, at the one k-point (¼, ¼, ¼) and at the film's own fixed lattice. r²SCAN found the structures, with the middle of a smooth cutoff at 330 eV in the searches and then at 540 eV. HSE06, DD-PBE0 and HISS are single points at those structures, at 510 eV. DD-PBE0 has 1/ε∞ = 0.249 of exact exchange, by the film's calculated ε∞, and HISS is a double range-separated hybrid. An even number of electrons was relaxed without spin, and then tested for a lower magnetic state in r²SCAN, but not in the hybrids. \"HSE06, relaxed\" is no single point, but has each structure converged again in HSE06. At each charge DFT relaxed starting structures about the site. Where a first round of those gave a form of the wanted sort, with an even number of electrons, a learned potential proposed more. The lowest form of that sort was taken, which needn't be the lowest in the cell. Where hops were searched, it then settled, step by step, into any lower minimum that it reaches with its charge kept, either over less than 0.2 eV or, if that minimum is no hop away, by a way no higher than its lowest hop. The film wasn't annealed about it. At +1 it's the ion Cl⁻ at the chosen O's site, or within 2.5 Å of it. At −1, r²SCAN searched for a form that traps two further electrons on metals, of which one lies within 4.2 Å of that site or of the ion. Where there is none, or the level (+1/−1) lies over the conduction edge, it's a shallow donor as far as this search shows, and any such trap is at most metastable. Its starts had the ion at or beside its site, so that form and level are for an ion that has had no time to diffuse away. Parting into a neutral vacancy and a distant ion is often lower, and is estimated apart, where both were calculated. That adds the vacancy's formation energy to that of the added ion that is its cell's lowest in r²SCAN, with no interaction or barrier. Charge 0 wasn't searched, since all three traps of one electron that we tested gave it to the band in a larger cell. A formation energy has the Fermi level at the same method's conduction edge, counts Cl from ½Cl₂ and O from ½O₂ at rest, and has Kumagai and Oba's correction for a charge's images. A level (q/q′) is the Fermi level at which those charges' lowest forms tie. Unless they say otherwise, levels are counted from the same method's conduction edge in the perfect cell, with its atoms at rest, so a positive one is in the band. The valence edge is that cell's highest filled level, and a level under it means that the holes would rather be in the band. Two charges' forms may lie at different places, and what is calculated from both then includes the energy of that move. The edges are from a 2×2×2 mesh through Γ. Electrons that spread over more than a quarter of the atoms are the band's, and give no value. Atoms' charges and spins, lengths and harmonic wavenumbers are r²SCAN's, the last with all but the defect's own atoms held. A free energy adds the ideal gases, those atoms' modes and an O₂'s spin states, less the chosen O's three modes for each O of the film that those atoms include or replace, and no other change in the film's vibrations or edges. To see whether the glass itself had relaxed, each of r²SCAN's forms was undone and relaxed, which can miss a gain. A form one hop away wasn't, and may include one. It's the end of a hop that was recorded, and others may end lower. In, Ga and Zn count as bonded to O, F or N within 2.65, 2.35 and 2.5 Å, and to Cl within 0.35 more. Two anions are bonded within 2.1 Å, or 2.3 with Cl. A metal's count of O leaves out an added O₂. Its bond to O is broken or made if it passes that length by 0.15 Å on both sides. Coordinates are in Å from the middle of the defect's anions, or from the O that has most of a lone hole, as are a form's distances to the chosen site and to other forms. The film's change leaves out any atom that is added or taken out, with its bonds.", "film's_making": "The film is modelled by 7 cubic, periodic and stoichiometric cells of 156 atoms, with no surface and no hydrogen of their own. A learned potential cooled each from a melt, at 10 K/ps from 1,900 to 700 K, at no pressure. 1 more of this film's cells was dropped for beginning to crystallise. r²SCAN relaxed the cells to zero pressure, though a cube keeps a shear stress of about 1 GPa, and aged them: it put a vacancy (neutral, and +2) or a proton at each O, or a hydride beside each metal atom, relaxed, undid that and relaxed again, and kept any form that was over 0.04 eV lower with no O–O or metal–metal bond. A wider search can still find lower ones. A sputtered or ALD film isn't made so, and its structure may differ.", "known_errors": "At 30 sites of ten such defects in three compositions, r²SCAN's search was repeated with up to twice the starts and other random shakes. Of their 55 forms, 51 kept their energy within 0.05 eV. The other four differed by 0.3 to 0.5 eV (20 to 35% of r²SCAN's mean gap), two each way, so a search can miss a lower form. The two that fell were among the five traps beside F or Cl, so the level (+1/−1) may well be too high, there by 0.15 eV. In cells four times as large, relaxed again in r²SCAN at the lower cutoff and with no new search, 55 formation energies moved by 0.13 eV, and 39 levels by 0.12 (root mean squares; both about 9% of that gap). Those of charged added O, of two holes and of two trapped electrons moved by up to 0.5. At the same structures, 16 r²SCAN levels differed in VASP by 0.04 eV, and 47 formation energies by 0.08 (root mean squares; 3 and 6% of that gap). At 15 sites this defect's formation energy at +1 was higher there, by 0.13 eV (9%) on average, for a reason that we haven't traced. From each method's conduction edge, 27 two-electron levels of added O, and of N, F or Cl in an O's place, lay on average 0.60 eV higher in r²SCAN than in the RPA with G₀W₀'s edge, and 0.42 higher in HSE06 (20 and 14% of G₀W₀'s gap). DD-PBE0's and HISS's differed from the RPA's by 2 and 4% of it (root mean squares).", "lab_check": "No energy or level of this defect in an amorphous film was compared with a measurement, so those and their trends with composition are unchecked. In crystals, the enthalpies of making ZnCl₂, GaCl₃ and InCl₃ from their metals' oxides and Cl₂, with O₂ given off, were compared with measured ones, at 298 K and with r²SCAN's harmonic modes. HSE06's were 0.06 eV off for each Cl (a root mean square; 25% of these small enthalpies), within our bar of 0.2 eV, r²SCAN's 28%, DD-PBE0's 24% and HISS's 9%. HSE06's changes between metals were off by 12% of the measured changes, within our bar of 50%. None has dispersion, which would lower these open crystals, so errors may cancel there. HSE06's gap of amorphous InGaZnO₄ is 21% under measured ones, and DD-PBE0's and HISS's are 8 to 9% over.", "cell": {"atoms": "In24 Zn48 O84", "side_Å": 12.53, "film's_density_g/cm³": 6.17}, "site": "cell 2, site 96 (In2Zn2), an O that was chosen at random, apart from its cell's others", "that_O_in_the_perfect_film": {"its_metals_(and_how_many_O_each_has)": "Zn at 1.96 Å (4 O), Zn at 2.03 Å (4 O), In at 2.06 Å (5 O), In at 2.46 Å (6 O)", "Bader_charge_e": -1.27, "electron's_potential_energy_over_the_mean_at_O_eV": -0.32, "atoms_within_3.5_Å_of_it_xyz": "O 0.00 0.00 0.00; Zn -1.23 0.39 1.47; Zn 2.01 -0.27 -0.02; In -1.06 -1.04 -1.43; In 0.60 2.39 -0.01; O 0.15 1.83 1.93; O 1.84 -0.88 1.93; O -0.87 0.65 -2.77; Zn 0.15 -1.95 2.37; O -2.86 1.11 0.45; O 2.71 1.53 0.59; O 1.39 2.31 -1.94; O 2.78 -0.65 -1.72; O 0.20 -2.23 -2.57; O -1.38 3.06 -0.78"}, "cell's_gap_eV": {"r²SCAN": 0.82, "HSE06": 1.93, "DD-PBE0": 2.61, "HISS": 2.83, "HSE06, relaxed": 2.02}, "calculated_static_permittivity_in_the_correction": 14.1, "charges": [{"charge": "+1", "starting_structures": "26, of which 1 went to another place or bonding", "it_is": "a chloride ion", "its_anions": [{"atom": "Cl", "its_metals_(and_how_many_O_each_has)": "Zn at 2.33 Å (3 O), Zn at 2.55 Å (4 O), In at 2.63 Å (5 O)", "Bader_charge_e": -0.66}], "from_the_chosen_site_Å": 0.61, "film's_change": {"furthest_move": "Zn by 1.19 Å", "move_over_0.5_Å": "4 Zn, 2 In and 2 O", "bonds_broken": "1 In–O and 3 Zn–O", "bonds_made": "3 In–O and 6 Zn–O"}, "atoms_within_3.5_Å_xyz": "Cl 0.00 0.00 0.00; Zn -1.40 1.16 1.46; Zn 0.29 -1.26 2.21; In -1.25 -0.90 -2.13; O 2.10 -0.18 1.95; O 0.25 2.36 1.82; Zn 1.47 0.73 -2.55; O -0.63 1.15 -2.76; Zn 3.09 0.36 0.13; O 0.65 -1.32 -2.78; In 0.86 3.10 -0.01; O -1.76 -2.58 -0.90; O -1.80 -1.84 1.98; O 0.75 -3.00 1.42; O -2.87 1.82 0.35; O 3.01 -0.02 -1.68", "its_own_atoms'_wavenumbers_cm⁻¹": [264, 198, 151], "formation_energy_eV": {"r²SCAN": 0.63, "HSE06": 0.88, "DD-PBE0": 1.18, "HISS": 1.34, "HSE06, relaxed": 0.92}, "of_which_the_images'_correction_in_r²SCAN_eV": 0.09, "to_add_for_a_free_energy_eV": {"against": "1 bar of Cl₂ and 0.2 bar of O₂"}}, {"charge": "−1", "starting_structures": "47, of which 31 shared their charge with a band, or had no bond to hold it", "it_is": "a chloride ion, with two electrons trapped near it", "its_anions": [{"atom": "Cl", "its_metals_(and_how_many_O_each_has)": "Zn at 2.27 Å (3 O), Zn at 2.50 Å (3 O), In at 2.92 Å (4 O)", "Bader_charge_e": -0.69}], "trapped_electrons": {"of_the_highest_filled_level": "In with 4 O has 19% (and gains 0.68 e), Zn with 3 O has 15% (and gains 0.39 e)", "closest_of_those_metals": "In–Zn at 2.64 Å, against 3.24 in the perfect film"}, "from_the_chosen_site_Å": 2.71, "film's_change": {"furthest_move": "O by 1.57 Å", "move_over_0.5_Å": "4 O, 2 Zn and 2 In", "bonds_broken": "1 In–O and 2 Zn–O", "bonds_made": "1 In–O and 2 Zn–O"}, "atoms_within_3.5_Å_xyz": "Cl 0.00 0.00 0.00; Zn 1.47 1.63 0.59; Zn -0.45 -2.36 0.72; O -2.11 -0.58 -1.77; In -2.85 0.61 -0.16; Zn -0.63 -1.72 -2.45; O 1.44 -2.58 0.83; O 1.94 2.06 -1.21; O -0.29 0.79 3.15; O 2.75 0.57 1.68; In 1.40 -0.31 3.02; Zn 0.40 2.52 -2.19; O -1.46 -1.96 2.32; O -1.06 -3.09 -0.98", "its_own_atoms'_wavenumbers_cm⁻¹": [284, 164, 105], "trapped_electrons'_Kohn–Sham_level_from_the_conduction_edge_eV": {"r²SCAN": -0.28, "HSE06": -0.91, "DD-PBE0": -1.56, "HISS": -1.45, "HSE06, relaxed": -0.95}, "formation_energy_eV": {"r²SCAN": 2.12, "HSE06": 2.02, "DD-PBE0": 1.7, "HISS": 1.72, "HSE06, relaxed": 1.98}, "of_which_the_images'_correction_in_r²SCAN_eV": 0.13, "to_add_for_a_free_energy_eV": {"against": "1 bar of Cl₂ and 0.2 bar of O₂"}}], "between_the_charges'_forms_in_r²SCAN_Å": {"+1 and −1": 2.5}, "levels_from_the_conduction_edge_eV": {"(+1/−1)": {"r²SCAN": 0.74, "HSE06": 0.57, "DD-PBE0": 0.26, "HISS": 0.19, "HSE06, relaxed": 0.53}}, "stablest_of_these_charges_at_the_conduction_edge,_before_any_hop": {"r²SCAN": "+1", "HSE06": "+1", "DD-PBE0": "+1", "HISS": "+1", "HSE06, relaxed": "+1"}, "those_methods_agree_on_it": true, "formation_energy_of_this_site's_bare_vacancy,_before_any_settling_elsewhere,_by_charge_eV": {"+2": {"r²SCAN": 4.25, "HSE06": 4.3, "DD-PBE0": 4.92, "HISS": 5.34, "HSE06, relaxed": 4.32}, "0": {"r²SCAN": 2.59, "HSE06": 2.31, "DD-PBE0": 2.33, "HISS": 2.77, "HSE06, relaxed": 2.31}}, "energy_of_filling_it_from_½Cl₂,_with_electrons_at_the_conduction_edge_eV": {"from charge 0 to +1": {"r²SCAN": -1.96, "HSE06": -1.43, "DD-PBE0": -1.15, "HISS": -1.43, "HSE06, relaxed": -1.39}, "from charge +2 to +1": {"r²SCAN": -3.62, "HSE06": -3.42, "DD-PBE0": -3.75, "HISS": -4.0, "HSE06, relaxed": -3.4}}, "if_it_parts_into_that_vacancy_and_a_distant_ion": {"added_ions_compared_in_this_cell": 1, "formation_energy_of_the_lowest_at_−1_eV": {"r²SCAN": -0.49, "HSE06": -0.39, "DD-PBE0": -0.71, "HISS": -1.04, "HSE06, relaxed": -0.41}, "its_sum_with_the_neutral_vacancy's_eV": {"r²SCAN": 2.1, "HSE06": 1.93, "DD-PBE0": 1.62, "HISS": 1.73, "HSE06, relaxed": 1.9}, "that_sum_over_the_searched_form_at_−1_eV": {"r²SCAN": -0.01, "HSE06": -0.09, "DD-PBE0": -0.08, "HISS": 0.01, "HSE06, relaxed": -0.09}, "level_(+1/−1)_with_that_sum,_from_the_conduction_edge_eV": {"r²SCAN": 0.73, "HSE06": 0.52, "DD-PBE0": 0.22, "HISS": 0.2, "HSE06, relaxed": 0.49}}, "notes": ["At charge +1, this is the form into which it settled while its hops were searched, 0.20 eV under the first search's lowest in r²SCAN. ", "At charge −1 the ion lies 2.7 Å from its site, so that form may be better seen as an added ion near a neutral vacancy.", "At charge +1, the film doesn't go back once the defect is undone, but in r²SCAN stays 0.07 eV over where it began.", "At charge −1, in r²SCAN, the highest filled level lies over the conduction edge or within 0.3 eV of it, so in a larger cell the band may take its electrons.", "In r²SCAN, HSE06, DD-PBE0, HISS and relaxed HSE06 it's a shallow donor here, unless the ion can leave its site behind, and this form at −1 is at most metastable."], "note_on_the_runs": "A run of rough relaxations has up to four, with the time of all and the steps of the longest.", "run_times": ["rough r²SCAN relaxations of a search, in our DFT code, 43 runs (156 atoms): 93 to 1,579 s each on 4 vCPUs (AMD EPYC, Intel Xeon).", "relaxations with a learned potential, and not DFT (156 atoms): 7 s on one shared H100.", "r²SCAN relaxation and single point, in our DFT code, 5 runs (156 atoms): 129 to 637 s each on 8 vCPUs (AMD EPYC, Intel Xeon).", "single points in HSE06, DD-PBE0, HISS, with the search for lower states, in our DFT code, 4 runs (156 atoms): 38 to 84 s each on one H100.", "HSE06 relaxation and single point, in our DFT code, 4 runs (156 atoms): 20 to 25 s each on one H100.", "r²SCAN force constants by finite differences, in our DFT code, 4 runs (156 atoms): 298 to 521 s each on 8 vCPUs (Intel Xeon).", "the molecule Cl₂ in each method, with its modes, in our DFT code (2 atoms): 147 s on 8 vCPUs (AMD EPYC).", "the molecule O₂ in each method, in our DFT code (2 atoms): 65 s on one H200.", "rough r²SCAN relaxations of a search, in our DFT code (156 atoms): 37 s on 8 vCPUs (AMD EPYC).", "single points in r²SCAN, HSE06, DD-PBE0, HISS, with the search for lower states, in our DFT code (156 atoms): 104 s on one H100.", "single points in HSE06, with the search for lower states, in our DFT code (156 atoms): 34 s on one H100."]}